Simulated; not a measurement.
{"formula": "SrHg2O2Cl2", "space_group": "P2_1/c", "property": "point defect", "of": {"defect": "S on Cl's site", "site": ["Cl", "4e", 0.0924, 0.1777, 0.6273]}, "method": {"name": "r²SCAN supercell at one k-point, searched from several starting structures in PBEsol, corrected for its size, and set against HSE06's band edges", "program": "VASP 6.6.1, with our DFT code for the band edges and the permittivity, and pydefect 0.10.1 for the correction", "known_error": "Twenty-four acceptors' levels were 0.26 eV from measured ones on average, and mostly too deep; formation energies were 0.5 eV off for Schottky and Frenkel pairs, nearly all in halides, and a like calculation of neutral oxygen vacancies was 0.8 eV off."}, "notes": ["The band edges are HSE06's, by our DFT code, 3.1 eV apart. Aligned by the mean electrostatic potential, HSE06's valence-band top lies 0.58 eV below r²SCAN's, and its conduction-band bottom 0.34 eV above r²SCAN's, whose gap is 2.16 eV with the supercell's settings. These values leave out spin–orbit coupling, which narrows the ground state's gap by 0.03 eV. Unless it is said below, a deep level stays put while those edges move, so its depth changes by that edge's shift.", "Each charge's spin was chosen at a k-point that splits degenerate levels, and in PBEsol unless another came close there, so a higher one may be the true one. Only the nearest neighbours are listed, so longer bonds may be left out.", "The remaining notes are on the crystal's structure and ground state.", "The gap in r²SCAN is typically 20 to 30% too narrow, by our tests."], "caution": "Some of these results are doubtful; see the notes after them.", "values": {"stable_charges": null, "transition_levels": null, "formation_energy_with_fermi_level_at_valence_band_top_eV": null, "formation_energy_with_fermi_level_in_mid_gap_eV": null}, "structure": {"cell": {"a": 8.297, "b": 7.103, "c": 11.597, "beta": 122.32}, "sites": [["Sr", "4e", 0.1523, 0.1236, 0.3752], ["Hg", "4e", 0.233, 0.5629, 0.6051], ["Hg", "4e", 0.397, 0.6696, 0.3658], ["O", "4e", 0.1522, 0.6827, 0.7288], ["O", "4e", 0.3266, 0.0767, 0.9972], ["Cl", "4e", 0.0924, 0.1777, 0.6273], ["Cl", "4e", 0.4572, 0.6024, 0.1137]], "relaxed_in": "r²SCAN", "starting_structure": "a calculated one from the Materials Project"}, "ground_state": {"method": "r²SCAN", "program": "our DFT code", "energy_above_hull_meV_per_atom": 0, "magnetic_order": "none"}, "notes_on_the_results": {"notes": ["Charges from +3 to −1 were calculated, in a supercell of 56 atoms whose images lie 10.9 Å apart. There, at one mean-value k-point, away from Γ, VASP relaxed 17 defect structures with PBEsol, and then, with r²SCAN, the best at each charge that the defect held. A relaxation stops, often at its first step in the second functional, once it is predicted to gain under 4 meV more in the first or 8 meV in the second, and that gain is counted. One that runs out of steps may have up to 50 meV left. The size correction (after Kumagai and Oba) uses a static permittivity of 9.7 to 10.9 by axis. Of two sites it is on the one that is lowest at a charge of −1, by 0.01 eV in PBEsol. Its other charges were started only there, and on another site its levels may differ.", "The defect's levels aren't settled, since at a charge of +3 the whole cell rearranged. Started from the same rearrangement, the perfect supercell gains nothing that matters in PBEsol, so the rearrangement is the defect's own, and reaches too far for this cell.", "The study goes on without counting those runs of the defect, so none of the numbers below is settled. As the Fermi level rises through the gap, the defect's charge goes from +3 to +2, then +1, then 0, then −1. (+3/+2) lies 0.17 eV above the valence-band top and 2.91 eV below the conduction-band bottom. (+2/+1) lies 0.45 eV above the valence-band top and 2.63 eV below the conduction-band bottom. (+1/0) isn't settled: it comes out 1.01 eV above the valence-band top and 2.08 eV below the conduction-band bottom, but would move towards the trapped hole's level by as much as that one is too deep. The crossing (+1/−1) doesn't depend on that, and lies 1.33 eV above the valence-band top. (0/−1) lies 1.65 eV above the valence-band top and 1.43 eV below the conduction-band bottom: its hole traps itself on a single S (one with 2 Hg and 3 Sr neighbours). That comes from the closed shell's own orbital, counted from the band edge, which avoids the self-interaction that spreads such a carrier. This level moves with that edge, so HSE06's shift is no part of its depth. But one of the defect's orbitals is on the border between those that move with their band edge and those that don't, which leaves its level (+3/+2) unsettled. A missing state could only deepen the acceptor level.", "At a charge of −1, it has 3 Hg at 2.48 to 3.70 Å, 3 Sr at 3.02 to 3.16 Å, 2 O at 3.32 to 3.46 Å and 1 Cl at 3.61 Å, where Cl had 3 Sr at 2.94 to 3.24 Å, 3 Hg at 3.04 to 3.56 Å, 2 O at 3.24 to 3.50 Å and 1 Cl at 3.55 Å. At a charge of +1, with two unpaired electrons and 39% of the atoms' spin on one S, it has 2 Hg at 2.59 to 2.63 Å, 3 Sr at 3.16 to 3.41 Å, 2 O at 3.25 to 3.37 Å and 1 Cl at 3.68 Å, where Cl had 3 Sr at 2.94 to 3.24 Å, 3 Hg at 3.04 to 3.56 Å, 2 O at 3.24 to 3.50 Å and 1 Cl at 3.55 Å (of which 1 Hg is now 4.29 Å away), and lies 0.7 Å off the site. At a charge of +2, with one unpaired electron and 68% of the atoms' spin on one S, one O and one Hg, it has 2 Hg at 2.40 to 2.58 Å, 2 O at 3.12 to 3.44 Å and 2 Sr at 3.19 to 3.26 Å, where Cl had 3 Sr at 2.94 to 3.24 Å, 3 Hg at 3.04 to 3.56 Å, 2 O at 3.24 to 3.50 Å and 1 Cl at 3.55 Å (of which 1 Sr is now 3.64 Å away, 1 Hg is now 4.52 Å away and 1 Cl is now 3.81 Å away), and lies 0.9 Å off the site. At a charge of +3, it has 2 Hg at 2.41 Å, 1 O at 3.15 Å and 2 Sr at 3.26 to 3.31 Å, where Cl had 3 Sr at 2.94 to 3.24 Å, 3 Hg at 3.04 to 3.56 Å, 2 O at 3.24 to 3.50 Å and 1 Cl at 3.55 Å (of which 1 Sr is now 3.72 Å away, 1 Hg is now 4.73 Å away, 1 O is now 3.45 Å away and 1 Cl is now 3.89 Å away), and lies 1.1 Å off the site. At a charge of 0 the defect has the trapped hole. 55% of its orbital is on one S, with 15% on one Hg and 8% on one O nearby. The S's 2 bonds to Hg, of 2.48 to 2.77 Å, lengthen by between 0.07 and 0.24 Å, and its 3 bonds to Sr, of 3.02 to 3.16 Å, lengthen by between 0.02 and 0.06 Å.", "Formation energy, not settled: 6.55 eV with the Fermi level in mid-gap (4.92 eV at the valence-band top and 5.12 eV at the conduction-band bottom), with chemical potentials, counted from the elements at 0 K, of −5.03 eV for S and −1.42 eV for Cl, in equilibrium with elemental Hg, solid SrCl₂ from the Materials Project, solid HgCl from the Materials Project and solid SrSO₄ from the Materials Project. By these energies the crystal can't form from Cl₂ and O₂ at 1000 K and 1 bar (−1.20 eV for Cl and −1.10 eV for O), so the growth that needs the least of those gases is taken, whether or not it is the best.", "At a charge of 0 the defect can capture an electron from the conduction-band bottom, which frees 1.43 eV. Its luminescence isn't settled, since its levels aren't, so these numbers are only for information. The atoms then move, by 7.5 amu^½ Å in mass-weighted distance, and give 0.70 eV to phonons, so the emission peaks at 0.74 eV. Of that relaxation, 0.28 eV is the correction for the cell's size, mostly for the ions' polarisation beyond it. The motion and its forces are only those within the cell. By the forces that set off that motion, the phonons' mean energy is 29 meV, and so the Huang–Rhys factor is 24. That makes the band 0.34 eV wide at half its height in the cold, and 0.47 eV at 300 K. The two states' parabolas cross 0.20 eV up, which is the classical barrier to capture without light. Any error in HSE06's gap passes into these energies.", "At a charge of +3 at least one starting structure didn't settle, or rearranged the whole cell, and is left out. That near the valence-band top, and at so high a charge, (+3/+2) may not lie in the gap at all, given the error of the correction for the cell's size.", "These further numbers aren't settled. Another state at a charge of +3 isn't counted, since the whole cell rearranged. If it is counted, then by r²SCAN's own states, at +3, +2, +1, 0 and −1, without the trapped one, the uncounted state at a charge of +3 misses being stable by 0.74 eV."]}, "run_times": {"this_property": ["Our DFT code, r²SCAN single point (28 atoms, 18 k-points): 21 s on 4 vCPUs (Intel Xeon).", "Our DFT code, HSE06 single point with band energies (28 atoms, 18 k-points, bands at 1 k-point): 3.6 min on 32 vCPUs (Intel Xeon).", "Our DFT code, r²SCAN single point with band energies (28 atoms, 36 k-points, bands at 4 k-points): 13 s on 16 vCPUs (AMD EPYC).", "Our DFT code, r²SCAN DFPT Γ-point phonons, permittivity and Born charges with their ground state (28 atoms, 36 k-points, further k-points of its own for the field's response): 4.4 min on 16 vCPUs (Intel Xeon).", "pydefect, finite-size charge corrections, 27 runs: 2 to 4 s each on 4 vCPUs (AMD EPYC), summing to 66 s.", "Its runs, timed or not, include those on the perfect crystal, and any on an element, but not those behind its hull of competing phases."]}}